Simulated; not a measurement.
{"material": "amorphous SiO₂/largely crystalline HfO₂ with an oxide layer of 75% Ti and 25% Pm", "family": "dipole layers between amorphous silica and largely crystalline hafnia", "design": {"dopant": "Ti", "codopant": "Pm", "share": 25}, "added_cations_1e14_per_cm2": {"Pm": 1.81, "Ti": 5.44}, "method": "Learned potentials made this structure. NEP89 quenched the two films, and PET-MAD relaxed them, and then, with every mass set to 25 u, melted the middle of the stack at 5000 K, held it at 3200 K for 4.5 ps, cooled it to 1400 K in 9 ps and then to 100 K, and relaxed it. r²SCAN in our DFT code at 500 eV (PAW, Γ point, dipole correction) then relaxed it for up to 12 steps, towards 0.12 eV/Å. Atoms tagged 0 stayed where the potentials put them, and those tagged 2 moved as one body. The undoped stacks' and crystalline oxides' values were calculated beforehand in our DFT code, with the same PAW files. A threshold shift is the vacuum step of a blank, which is the same stack with a layer of HfO₂, less this stack's. The learned potential is poor for open 4f shells, so it melted La in place of Pm, and only the DFT relaxation tells the two apart. There Pm is trivalent, with its 4f electrons held in the core, so their levels are left out of the gap.", "check_against_measurements": "This method missed its check: for six elements, differences between mean shifts were 0.32 V off, where 0.25 was allowed and predicting no change gives 0.44. That supports a large change's direction, and not its size. The other quantities are unchecked. No measured shift was compared for Pm. Measured with Ti alone, in other stacks: about +0.25 V for 1 nm of its oxide (Maeng et al., Applied Physics Letters 96, 082905, 2010).", "limits": "There is no silicon channel, gate metal or fixed charge, and the layer was put at the interface by hand. The potentials have no explicit long-range electrostatics. PET-MAD's energies favour large dipoles more than r²SCAN's do, so it probably exaggerates differences between layers. The slab's free faces can set its gap. The melt's height is fixed by an assumed volume for each oxide, which the added thickness mostly repeats.", "note": "This is one small glass. Its step scatters from glass to glass by 0.6 to 1.2 V, depending on the layer, so only the mean of many is a prediction. A state's shares are as our DFT code divides it among the atoms, and another division would give other shares.", "caution": "Some of these results are doubtful; see the notes after them.", "zero_of_the_shifts": "The blank only adds HfO₂ to HfO₂, which should shift nothing, yet its vacuum step lies 0.26 ± 0.05 V from that of the stack with no layer, for an unknown cause. So the zero of these shifts is unsure by about that much, and those from the blank were mostly more negative than the measured ones. This layer's mean shift is negative from the blank and positive from the stack with no layer, so the calculation doesn't show which way it moves a threshold.", "threshold_shift_of_all_cells_V": {"mean": -0.133, "standard_error": 0.073, "cells": 127, "mean_from_the_stack_with_no_layer": 0.135}, "r2SCAN": {"vacuum_step_hafnia_less_silica_eV": -1.877, "slab_gap_eV": 3.001, "highest_filled_state_shares": {"Si": 0.04, "O": 0.95, "Hf": 0.0, "Ti": 0.01, "Pm": 0.0}, "lowest_empty_state_shares": {"Si": 0.01, "O": 0.2, "Hf": 0.03, "Ti": 0.76, "Pm": 0.0}, "threshold_shift_V": 1.025, "largest_force_left_eV_per_angstrom": 0.115, "dopants": {"Pm": {"effective_coordination_number": 5.19, "oxygen_bond_angstrom": 2.341, "share_of_its_oxygens_on_Si": 0.3, "share_of_its_oxygens_on_Hf": 0.7}, "Ti": {"effective_coordination_number": 4.58, "oxygen_bond_angstrom": 1.885, "share_of_its_oxygens_on_Si": 0.44, "share_of_its_oxygens_on_Hf": 0.56}}, "Si_O_Si_bridges": 41, "oxygens_on_one_Si": 14, "O_O_bonds": 0}, "structure_from_the_learned_potentials": {"cell_angstrom": [10.5, 10.5, 29.0], "elements": "Si O Si O O O O O O Si O O O O Si Si O Si O Si O O O O Si O Si Si O O Si O O Si Si Si O O O Si O Si O O O Si Si Si Si O O O O O O O O O O O Si Si O O Si O O Si O O O O O O O Hf Hf O O Hf O O O Hf O O Hf O Hf O O Hf O Hf O O Hf Hf O O Hf O O Hf O O O O Hf Hf Hf O O O O O Hf O Hf O O O O O O O O Hf Hf O O O Hf Hf Hf O O O O O O Hf Hf O O Ti O O O O O Pm Ti Ti O O O Ti O O O O Ti Pm O Ti O", "tags": "00010100001101010001111001111001111101100101001000011001000111011110001111212111112121212121211111221211212122221112212222211211122122121222122211111111111111111111111", "positions_angstrom": [[9.522, 5.212, 6.453], [1.116, 10.161, 7.664], [8.882, 2.516, 6.446], [3.834, 1.227, 15.561], [2.77, 6.05, 5.62], [8.278, 2.793, 12.314], [8.828, 3.955, 5.669], [6.67, 3.954, 9.019], [2.35, 8.626, 5.738], [1.227, 9.735, 6.074], [9.748, 7.434, 12.928], [9.322, 4.982, 12.91], [7.623, 1.512, 6.179], [4.3, 8.215, 10.11], [9.323, 7.994, 6.393], [3.455, 4.439, 9.158], [2.025, 3.406, 5.358], [4.542, 7.228, 8.904], [2.175, 1.933, 7.409], [4.335, 10.257, 15.202], [6.364, 9.81, 10.264], [8.533, 0.737, 10.58], [1.465, 0.458, 12.564], [5.944, 7.46, 8.085], [6.15, 8.318, 6.705], [3.965, 10.025, 11.758], [8.778, 6.304, 13.62], [10.193, 8.178, 9.503], [2.798, 0.266, 9.542], [8.635, 5.38, 7.821], [1.447, 2.0, 5.952], [7.758, 0.4, 12.984], [6.29, 2.002, 10.959], [5.689, 6.937, 13.221], [9.293, 3.887, 11.751], [1.568, 3.058, 10.836], [1.71, 0.561, 5.231], [4.301, 3.12, 9.564], [5.861, 8.184, 12.211], [3.375, 7.465, 6.189], [9.518, 6.581, 5.61], [7.647, 1.443, 11.739], [7.717, 8.217, 6.285], [4.37, 5.731, 9.494], [3.365, 7.484, 7.814], [2.111, 4.739, 6.334], [0.623, 7.13, 12.034], [8.258, 4.146, 8.796], [6.875, 0.624, 7.345], [3.033, 4.495, 7.63], [9.944, 7.774, 7.899], [5.211, 7.495, 14.663], [0.269, 3.297, 11.735], [5.924, 9.937, 6.797], [8.842, 2.826, 8.044], [0.719, 9.324, 10.009], [4.935, 7.755, 5.734], [0.576, 4.932, 6.833], [10.242, 9.147, 5.704], [0.168, 6.925, 10.474], [7.909, 9.99, 9.759], [5.833, 2.623, 9.516], [5.98, 1.523, 8.338], [8.689, 8.611, 9.984], [5.147, 9.145, 11.127], [8.898, 4.38, 10.262], [7.194, 6.34, 13.347], [1.67, 0.915, 8.561], [10.326, 1.927, 6.074], [8.086, 10.448, 8.19], [2.074, 4.38, 10.001], [1.558, 5.895, 12.548], [1.153, 0.239, 15.859], [1.222, 6.35, 20.044], [1.331, 4.63, 23.765], [1.249, 10.083, 17.936], [8.336, 6.074, 22.235], [2.323, 3.288, 17.72], [1.234, 8.896, 19.728], [10.035, 7.758, 19.625], [4.961, 6.257, 16.671], [1.293, 1.071, 20.064], [6.58, 2.239, 21.759], [10.107, 2.341, 19.659], [1.325, 2.186, 23.702], [3.055, 0.651, 18.193], [3.08, 3.482, 23.341], [3.095, 5.869, 18.41], [6.581, 3.489, 23.345], [2.922, 4.519, 14.554], [4.834, 9.88, 23.761], [2.921, 2.31, 19.543], [10.078, 7.482, 21.744], [2.895, 7.627, 19.502], [10.006, 8.779, 17.654], [2.47, 8.393, 17.641], [8.343, 10.409, 18.131], [4.929, 10.342, 18.389], [6.584, 10.209, 21.948], [8.337, 9.886, 23.759], [6.553, 2.478, 19.638], [3.084, 4.953, 21.949], [4.671, 3.48, 19.366], [6.693, 7.77, 19.655], [10.081, 10.208, 21.938], [4.843, 1.074, 20.1], [3.079, 2.232, 21.753], [8.154, 0.358, 16.112], [4.834, 0.823, 22.239], [10.084, 8.735, 23.327], [1.332, 0.82, 22.226], [10.073, 2.236, 21.748], [8.394, 8.952, 19.759], [6.914, 6.55, 18.042], [8.304, 6.333, 20.135], [8.332, 2.194, 23.711], [4.834, 6.071, 22.238], [7.486, 8.402, 15.368], [3.086, 8.734, 23.331], [6.594, 7.487, 21.753], [3.088, 7.48, 21.749], [3.086, 10.205, 21.941], [4.828, 4.632, 23.769], [4.746, 9.323, 16.518], [6.538, 1.087, 18.159], [1.334, 7.438, 23.697], [6.667, 9.035, 17.948], [1.205, 4.939, 18.435], [1.332, 9.692, 14.127], [8.344, 7.443, 23.71], [6.583, 4.959, 21.956], [1.074, 5.75, 16.473], [8.332, 0.827, 22.233], [1.333, 6.066, 22.231], [5.133, 5.242, 18.388], [4.827, 2.189, 23.715], [8.309, 1.133, 19.972], [4.839, 7.439, 23.708], [8.334, 4.637, 23.766], [10.083, 4.953, 21.945], [5.093, 6.304, 20.06], [6.589, 8.736, 23.337], [10.08, 3.483, 23.337], [1.335, 9.88, 23.752], [0.764, 8.03, 15.203], [2.161, 10.001, 11.132], [8.341, 3.662, 20.105], [1.054, 1.938, 9.74], [9.069, 6.275, 15.234], [2.733, 3.114, 12.035], [3.202, 9.322, 14.494], [2.999, 6.927, 15.657], [8.407, 4.897, 18.763], [3.011, 4.8, 12.813], [1.558, 8.434, 12.354], [4.701, 8.751, 19.575], [1.312, 3.593, 19.982], [6.151, 7.788, 16.409], [5.702, 10.426, 14.405], [9.892, 3.806, 18.176], [4.573, 5.844, 12.728], [10.128, 0.919, 18.136], [10.258, 7.039, 16.364], [2.094, 2.527, 15.595], [9.861, 6.275, 18.197], [7.442, 10.162, 14.649], [6.843, 4.008, 18.181]]}, "structure_after_r2SCAN": {"cell_angstrom": [10.5, 10.5, 29.0], "elements": "Si O Si O O O O O O Si O O O O Si Si O Si O Si O O O O Si O Si Si O O Si O O Si Si Si O O O Si O Si O O O Si Si Si Si O O O O O O O O O O O Si Si O O Si O O Si O O O O O O O Hf Hf O O Hf O O O Hf O O Hf O Hf O O Hf O Hf O O Hf Hf O O Hf O O Hf O O O O Hf Hf Hf O O O O O Hf O Hf O O O O O O O O Hf Hf O O O Hf Hf Hf O O O O O O Hf Hf O O Ti O O O O O Pm Ti Ti O O O Ti O O O O Ti Pm O Ti O", "tags": "00010100001101010001111001111001111101100101001000011001000111011110001111212111112121212121211111221211212122221112212222211211122122121222122211111111111111111111111", "positions_angstrom": [[9.522, 5.212, 6.453], [1.116, 10.161, 7.664], [8.882, 2.516, 6.446], [3.609, 1.389, 15.346], [2.77, 6.05, 5.62], [8.31, 2.704, 12.335], [8.828, 3.955, 5.669], [6.67, 3.954, 9.019], [2.35, 8.626, 5.738], [1.227, 9.735, 6.074], [9.48, 7.404, 12.736], [9.207, 4.93, 12.936], [7.623, 1.512, 6.179], [4.273, 8.232, 10.086], [9.323, 7.994, 6.393], [3.456, 4.447, 9.159], [2.025, 3.406, 5.358], [4.542, 7.228, 8.904], [2.175, 1.933, 7.409], [4.007, 10.412, 14.918], [6.329, 9.85, 10.254], [8.524, 0.758, 10.532], [1.315, 0.609, 12.364], [5.944, 7.46, 8.085], [6.15, 8.318, 6.705], [3.877, 10.018, 11.733], [8.548, 6.284, 13.474], [10.156, 8.205, 9.473], [2.808, 0.275, 9.522], [8.635, 5.38, 7.821], [1.447, 2.0, 5.952], [7.638, 0.305, 12.849], [6.269, 2.038, 10.946], [5.498, 6.887, 13.049], [9.251, 3.856, 11.757], [1.554, 3.04, 10.85], [1.71, 0.561, 5.231], [4.284, 3.115, 9.548], [5.799, 8.21, 12.173], [3.375, 7.465, 6.189], [9.518, 6.581, 5.61], [7.607, 1.427, 11.683], [7.717, 8.217, 6.285], [4.38, 5.73, 9.479], [3.365, 7.484, 7.814], [2.111, 4.739, 6.334], [0.451, 7.2, 11.999], [8.258, 4.146, 8.796], [6.875, 0.624, 7.345], [3.033, 4.495, 7.63], [9.944, 7.774, 7.899], [4.838, 7.346, 14.458], [0.257, 3.347, 11.739], [5.924, 9.937, 6.797], [8.842, 2.826, 8.044], [0.66, 9.379, 9.952], [4.935, 7.755, 5.734], [0.576, 4.932, 6.833], [10.242, 9.147, 5.704], [0.15, 6.949, 10.418], [7.882, 9.993, 9.749], [5.819, 2.636, 9.493], [5.98, 1.523, 8.338], [8.653, 8.611, 9.98], [5.093, 9.186, 11.095], [8.869, 4.364, 10.277], [6.968, 6.214, 13.185], [1.67, 0.915, 8.561], [10.326, 1.927, 6.074], [8.086, 10.448, 8.19], [2.102, 4.396, 10.068], [1.425, 6.047, 12.618], [0.79, 0.571, 15.615], [0.673, 6.486, 19.752], [0.824, 4.746, 23.45], [0.788, 10.292, 17.76], [7.829, 6.191, 21.92], [1.873, 3.432, 17.407], [0.756, 9.035, 19.473], [9.562, 7.883, 19.338], [4.216, 6.686, 16.654], [0.805, 1.168, 19.709], [6.072, 2.355, 21.444], [9.595, 2.488, 19.343], [0.818, 2.302, 23.387], [2.601, 0.809, 17.897], [2.573, 3.598, 23.026], [2.592, 5.893, 18.363], [6.074, 3.605, 23.031], [2.794, 4.703, 14.458], [4.327, 9.997, 23.447], [2.444, 2.452, 19.234], [9.571, 7.598, 21.429], [2.408, 7.759, 19.189], [9.557, 8.938, 17.406], [1.995, 8.558, 17.364], [7.857, 10.514, 17.894], [4.447, 10.448, 18.1], [6.077, 10.325, 21.633], [7.83, 10.003, 23.444], [6.047, 2.597, 19.323], [2.577, 5.069, 21.635], [4.177, 3.602, 19.104], [6.207, 7.864, 19.358], [9.574, 10.324, 21.623], [4.355, 1.193, 19.796], [2.572, 2.348, 21.439], [7.724, 0.41, 15.888], [4.327, 0.94, 21.924], [9.577, 8.852, 23.013], [0.825, 0.936, 21.912], [9.566, 2.352, 21.433], [7.909, 9.053, 19.504], [6.426, 6.642, 17.684], [7.798, 6.434, 19.809], [7.825, 2.31, 23.396], [4.327, 6.188, 21.923], [7.059, 8.408, 15.162], [2.579, 8.85, 23.017], [6.087, 7.603, 21.438], [2.581, 7.596, 21.434], [2.579, 10.321, 21.626], [4.321, 4.749, 23.455], [4.383, 9.464, 16.218], [6.05, 1.198, 17.864], [0.827, 7.555, 23.382], [6.195, 9.141, 17.718], [0.719, 5.084, 18.144], [0.921, 9.963, 13.951], [7.837, 7.559, 23.395], [6.076, 5.076, 21.641], [0.771, 6.035, 16.256], [7.825, 0.944, 21.918], [0.826, 6.183, 21.916], [4.601, 5.364, 18.104], [4.32, 2.306, 23.4], [7.805, 1.248, 19.692], [4.332, 7.556, 23.393], [7.826, 4.753, 23.451], [9.576, 5.07, 21.63], [4.68, 6.388, 19.766], [6.082, 8.853, 23.023], [9.573, 3.599, 23.022], [0.828, 9.997, 23.437], [0.334, 8.29, 14.966], [2.088, 10.036, 11.075], [7.836, 3.775, 19.774], [1.05, 1.956, 9.728], [8.757, 6.374, 15.085], [2.677, 3.099, 12.089], [2.788, 9.508, 14.32], [2.534, 7.182, 15.227], [7.902, 5.018, 18.424], [2.872, 4.864, 12.703], [1.29, 8.556, 12.331], [4.211, 8.862, 19.298], [0.809, 3.696, 19.664], [5.674, 7.867, 16.212], [5.35, 10.482, 14.065], [9.393, 3.945, 17.864], [4.427, 5.824, 12.422], [9.616, 1.055, 17.864], [9.893, 7.266, 16.155], [1.901, 2.682, 15.333], [9.391, 6.408, 17.896], [7.068, 10.138, 14.454], [6.32, 4.128, 17.875]]}, "notes_on_the_results": {"known_limit": "Where our DFT code holds a lanthanide's 4f shell in the core, it uses pslibrary's PAW files with an added f projector. That projector was set by agreement with VASP, so a repeat in VASP isn't wholly independent. "}, "run_times": ["melt and quench of 2 cells with the learned potential PET-MAD, 64 runs (167 atoms): 2,032 to 8,424 s each on 4 vCPUs (AMD EPYC, Intel Xeon).", "r²SCAN relaxation in our DFT code, 128 runs (167 atoms): 123 to 1,285 s each on 16 vCPUs (AMD EPYC, Intel Xeon).", "HSE06 single point in our DFT code, 4 runs (167 atoms): 502 to 1,219 s each on 16 vCPUs (AMD EPYC, Intel Xeon)."]}